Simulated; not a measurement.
{"formula": "Sm3MnAlS7", "space_group": "P6_3", "property": "infrared spectrum", "method": {"name": "r²SCAN, from the harmonic vibrations at Γ and the Born charges, with those charges from Berry phases, and with the electronic permittivity in HSE06", "program": "our DFT code", "known_error": "In our tests of r²SCAN on 200 measured infrared and Raman lines of 41 crystals, half of the frequencies were within 1.6% and nine in ten within 7%, soft ones worst, but no intensity was compared with a measurement; none of those tests used our PAW files with 4f in the core or was on a magnet."}, "notes": ["By symmetry, the optical modes are 12E2, seen in Raman spectra alone; 11A + 11E1, seen in both Raman and infrared spectra; and 12B, seen in neither.", "Only a few kinds of bond are examined in naming a mode's motion, so it may also stretch others.", "The lines are at their harmonic, transverse frequencies. Stability away from Γ wasn't calculated. Intensities are areas, averaged over directions and for a mole of the formula as it's written. A relative one has the largest as 100, and is null where symmetry forbids the line. Brackets give the direction of the field that is absorbed. Only the main shares of the kinetic energy are given.", "The remaining notes are on the crystal's structure and ground state.", "Sm is calculated as trivalent, with its 4f electrons held in the core, so their moment and levels are left out. Its PAW file is pslibrary's, regenerated with an added f projector that was set by agreement with VASP.", "Sm's empty 4f level may really lie below the conduction band, and narrow the gap.", "r²SCAN can choose the wrong magnetic order, or give one to a crystal that really has none."], "caution": "Some of these results are doubtful; see the notes after them.", "structure": {"cell": {"a": 9.856, "c": 6.156}, "sites": [["Sm", "6c", 0.15, 0.3784, 0], ["Mn", "2a", 0, 0, 0.3104], ["Al", "2b", "1/3", "2/3", 0.4221], ["S", "2b", "1/3", "2/3", 0.784], ["S", "6c", 0.0954, 0.5745, 0.2715], ["S", "6c", 0.0991, 0.2397, 0.5751]], "relaxed_in": "r²SCAN", "starting_structure": "a calculated one from the Materials Project"}, "values": {"infrared_active_lines": 22, "strongest_line_cm-1": 172, "its_intensity_km_per_mol": 868, "total_intensity_km_per_mol": 6052, "highest_polar_longitudinal_frequency_cm-1": 496, "lines": [{"frequency_cm-1": 51, "symmetry": "A (∥ c)", "relative_intensity": 0, "raman_active": true, "kinetic_energy": "Sm 87%"}, {"frequency_cm-1": 74, "symmetry": "B", "relative_intensity": null, "raman_active": false, "kinetic_energy": "Sm 93%"}, {"frequency_cm-1": 75, "symmetry": "E2", "relative_intensity": null, "raman_active": true, "kinetic_energy": "Sm 89%"}, {"frequency_cm-1": 79, "symmetry": "E1 (⊥ c)", "relative_intensity": 0, "raman_active": true, "kinetic_energy": "Sm 92%"}, {"frequency_cm-1": 85, "symmetry": "E2", "relative_intensity": null, "raman_active": true, "kinetic_energy": "Sm 82%"}, {"frequency_cm-1": 89, "symmetry": "B", "relative_intensity": null, "raman_active": false, "kinetic_energy": "Sm 80%"}, {"frequency_cm-1": 90, "symmetry": "E1 (⊥ c)", "relative_intensity": 1, "raman_active": true, "kinetic_energy": "Sm 74%, Mn 19%"}, {"frequency_cm-1": 92, "symmetry": "A (∥ c)", "relative_intensity": 1, "raman_active": true, "kinetic_energy": "Mn 65%, S 20%"}, {"frequency_cm-1": 100, "symmetry": "E2", "relative_intensity": null, "raman_active": true, "kinetic_energy": "Sm 81%"}, {"frequency_cm-1": 126, "symmetry": "E2", "relative_intensity": null, "raman_active": true, "kinetic_energy": "Mn 71%"}, {"frequency_cm-1": 131, "symmetry": "B", "relative_intensity": null, "raman_active": false, "kinetic_energy": "Sm 91%"}, {"frequency_cm-1": 131, "symmetry": "E1 (⊥ c)", "relative_intensity": 0, "raman_active": true, "kinetic_energy": "S 47%, Mn 30%"}, {"frequency_cm-1": 146, "symmetry": "E1 (⊥ c)", "relative_intensity": 87, "raman_active": true, "kinetic_energy": "S 43%, Sm 37%, Al 16%"}, {"frequency_cm-1": 150, "symmetry": "E2", "relative_intensity": null, "raman_active": true, "kinetic_energy": "S 56%, Al 31%", "motion": "shifts AlS₄ groups"}, {"frequency_cm-1": 154, "symmetry": "A (∥ c)", "relative_intensity": 43, "raman_active": true, "kinetic_energy": "Sm 61%, S 25%"}, {"frequency_cm-1": 166, "symmetry": "A (∥ c)", "relative_intensity": 11, "raman_active": true, "kinetic_energy": "S 71%, Sm 19%", "motion": "shifts AlS₄ groups"}, {"frequency_cm-1": 172, "symmetry": "A (∥ c)", "relative_intensity": 100, "raman_active": true, "kinetic_energy": "S 47%, Sm 41%", "motion": "stretches Mn–S"}, {"frequency_cm-1": 172, "symmetry": "B", "relative_intensity": null, "raman_active": false, "kinetic_energy": "Mn 66%, S 28%"}, {"frequency_cm-1": 183, "symmetry": "E1 (⊥ c)", "relative_intensity": 67, "raman_active": true, "kinetic_energy": "S 91%"}, {"frequency_cm-1": 185, "symmetry": "B", "relative_intensity": null, "raman_active": false, "kinetic_energy": "S 91%", "motion": "turns AlS₄ groups"}, {"frequency_cm-1": 194, "symmetry": "E2", "relative_intensity": null, "raman_active": true, "kinetic_energy": "S 88%"}, {"frequency_cm-1": 205, "symmetry": "E2", "relative_intensity": null, "raman_active": true, "kinetic_energy": "S 88%"}, {"frequency_cm-1": 207, "symmetry": "A (∥ c)", "relative_intensity": 0, "raman_active": true, "kinetic_energy": "S 90%", "motion": "turns AlS₄ groups"}, {"frequency_cm-1": 208, "symmetry": "B", "relative_intensity": null, "raman_active": false, "kinetic_energy": "S 59%, Sm 18%, Al 18%", "motion": "shifts AlS₄ groups"}, {"frequency_cm-1": 209, "symmetry": "E1 (⊥ c)", "relative_intensity": 92, "raman_active": true, "kinetic_energy": "S 71%, Mn 21%", "motion": "stretches Mn–S"}, {"frequency_cm-1": 216, "symmetry": "A (∥ c)", "relative_intensity": 4, "raman_active": true, "kinetic_energy": "S 89%"}, {"frequency_cm-1": 224, "symmetry": "E1 (⊥ c)", "relative_intensity": 49, "raman_active": true, "kinetic_energy": "S 87%"}, {"frequency_cm-1": 229, "symmetry": "E2", "relative_intensity": null, "raman_active": true, "kinetic_energy": "S 94%"}, {"frequency_cm-1": 236, "symmetry": "E2", "relative_intensity": null, "raman_active": true, "kinetic_energy": "S 94%"}, {"frequency_cm-1": 238, "symmetry": "E1 (⊥ c)", "relative_intensity": 2, "raman_active": true, "kinetic_energy": "S 94%"}, {"frequency_cm-1": 238, "symmetry": "B", "relative_intensity": null, "raman_active": false, "kinetic_energy": "S 97%"}, {"frequency_cm-1": 260, "symmetry": "E1 (⊥ c)", "relative_intensity": 62, "raman_active": true, "kinetic_energy": "S 92%"}, {"frequency_cm-1": 260, "symmetry": "E2", "relative_intensity": null, "raman_active": true, "kinetic_energy": "S 94%"}, {"frequency_cm-1": 263, "symmetry": "B", "relative_intensity": null, "raman_active": false, "kinetic_energy": "S 81%, Mn 16%", "motion": "stretches Mn–S"}, {"frequency_cm-1": 268, "symmetry": "A (∥ c)", "relative_intensity": 8, "raman_active": true, "kinetic_energy": "S 87%", "motion": "bends AlS₄ groups"}, {"frequency_cm-1": 271, "symmetry": "B", "relative_intensity": null, "raman_active": false, "kinetic_energy": "S 94%", "motion": "stretches Mn–S"}, {"frequency_cm-1": 278, "symmetry": "E2", "relative_intensity": null, "raman_active": true, "kinetic_energy": "S 98%"}, {"frequency_cm-1": 285, "symmetry": "A (∥ c)", "relative_intensity": 18, "raman_active": true, "kinetic_energy": "S 90%", "motion": "stretches Mn–S"}, {"frequency_cm-1": 295, "symmetry": "B", "relative_intensity": null, "raman_active": false, "kinetic_energy": "S 91%"}, {"frequency_cm-1": 298, "symmetry": "E1 (⊥ c)", "relative_intensity": 1, "raman_active": true, "kinetic_energy": "S 90%"}, {"frequency_cm-1": 358, "symmetry": "A (∥ c)", "relative_intensity": 3, "raman_active": true, "kinetic_energy": "S 99%", "motion": "stretches Al–S symmetrically"}, {"frequency_cm-1": 360, "symmetry": "B", "relative_intensity": null, "raman_active": false, "kinetic_energy": "S 98%", "motion": "stretches Al–S symmetrically"}, {"frequency_cm-1": 432, "symmetry": "E1 (⊥ c)", "relative_intensity": 88, "raman_active": true, "kinetic_energy": "Al 57%, S 43%", "motion": "stretches Al–S antisymmetrically"}, {"frequency_cm-1": 447, "symmetry": "E2", "relative_intensity": null, "raman_active": true, "kinetic_energy": "Al 57%, S 42%", "motion": "stretches Al–S antisymmetrically"}, {"frequency_cm-1": 475, "symmetry": "A (∥ c)", "relative_intensity": 59, "raman_active": true, "kinetic_energy": "Al 60%, S 40%", "motion": "stretches Al–S antisymmetrically"}, {"frequency_cm-1": 479, "symmetry": "B", "relative_intensity": null, "raman_active": false, "kinetic_energy": "Al 62%, S 38%", "motion": "stretches Al–S antisymmetrically"}]}, "ground_state": {"method": "r²SCAN", "program": "our DFT code", "energy_above_hull_meV_per_atom": 0, "magnetic_order_without_4f_moments": "antiferromagnetic"}, "notes_on_the_results": {"notes": ["The field's k-mesh was a little too coarse. So HSE06's response is corrected by half of the change that PBEsol+U shows from that mesh to a converged one, since HSE06's electronic permittivity changed by about that share in our tests. Uncorrected, the mean electronic permittivity is 6.21. In our tests HSE06's electronic permittivity was 5% below the measured one in MnO, and 7 to 25% below PBEsol+U's in four oxides.", "The second strongest line, at 209 cm⁻¹, is 92% as strong as the strongest, so a small error could make them change places.", "The Born charges, as means over directions and each element's atoms, are 4.12 for Sm, 2.29 for Mn, 2.62 for Al and −2.46 for S. A line's dipole needn't follow from the mean Born charges, since their principal values run from 3.39 to 5.11 for Sm, from 1.95 to 2.97 for Mn and from −3.04 to −1.88 for S.", "The remaining notes are on the crystal's structure and ground state.", "Without a U, the gap in r²SCAN of a compound with moments on an open d shell can be several times too narrow."]}, "run_times": {"this_property": ["Our DFT code, r²SCAN finite-difference Γ-point phonons with their ground state (24 atoms, 45 k-points, spin-polarised): 24 min on 16 vCPUs (AMD EPYC).", "Our DFT code, r²SCAN single point with Berry-phase polarisation, 25 runs (24 atoms, 45 k-points, spin-polarised): 21 to 47 s each on 16 vCPUs, summing to 15 min.", "Our DFT code, HSE06 single point (24 atoms, 12 k-points, spin-polarised): 4.3 min on 16 vCPUs (AMD EPYC).", "Our DFT code, HSE06 DFPT permittivity and Born charges with their ground state (24 atoms, 12 k-points, spin-polarised): 34 min on 32 vCPUs (Intel Xeon).", "Our DFT code, PBEsol+U single point (24 atoms, 36 k-points, spin-polarised): 53 s on 4 vCPUs (AMD EPYC).", "Our DFT code, PBEsol+U single point (24 atoms, 96 k-points, spin-polarised): 30 s on 16 vCPUs (AMD EPYC).", "Our DFT code, PBEsol+U single point with band energies, 3 runs (24 atoms, 96 k-points, spin-polarised): from 86 s (bands at 93 k-points) to 92 s (bands at 61 k-points) on 16 vCPUs (AMD EPYC), summing to 4.4 min.", "Our DFT code, PBEsol+U DFPT permittivity and Born charges with their ground state (24 atoms, 12 k-points, spin-polarised): 99 s on 16 vCPUs (AMD EPYC).", "Our DFT code, PBEsol+U DFPT permittivity and Born charges with their ground state (24 atoms, 45 k-points, 288-point k-mesh for the field's response in a reduced basis, spin-polarised): 6.8 min on 32 vCPUs (Intel Xeon).", "Together these used 35 vCPU-hours."]}}